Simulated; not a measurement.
{"formula": "LaZr2Pd9", "space_group": "P4/mmm", "property": "optical response and colour of a metal", "method": {"name": "r²SCAN", "program": "dft", "known_error": "In our tests on 21 metals, its reflectance near 633 nm missed the measured one by 4 percentage points in the median, but by 19 to 28 in copper, TiN and AuAl₂, and in an earlier test by 38 in VN."}, "notes": ["The spectrum is that of independent particles, without local fields or spin–orbit coupling. The free electrons' damping isn't calculated, but taken as 0.1 eV. The transitions between bands are smeared by 0.1 eV, and their lifetimes, which would smooth peaks and dips, are left out.", "A reflectance is a flat surface's at normal incidence, and the colour is that of its mirror reflection in daylight. They and ε are means over polarisations. The film is free-standing and has that mean ε, and the sunlight is AM1.5G. The sphere is far smaller than the wavelength, and a value for a range is a mean over photon energy.", "r²SCAN misplaces the f levels of La, so the transitions from or to them are unreliable.", "The lowest plasmon is taken as the first energy at which ε₁ rises through zero with an ε₂ under 2, or under 5 if that zero is sharp. The strongest peak of energy loss can lie far higher. Over 8 eV ε₁ often grazes zero, so the plasmon can be many eV wide, and another zero could have counted. Its energy hasn't been tested against measurement."], "structure": {"cell": {"a": 4.064, "c": 12.205}, "sites": [["La", "1a", 0, 0, 0], ["Zr", "2g", 0, 0, 0.3371], ["Pd", "1c", 0.5, 0.5, 0], ["Pd", "2e", 0, 0.5, 0.5], ["Pd", "2h", 0.5, 0.5, 0.3404], ["Pd", "4i", 0, 0.5, 0.1808]], "relaxed_in": "r²SCAN", "starting_structure": "a calculated one from the Alexandria database"}, "values": {"unscreened_plasma_energy_of_free_electrons_eV": 3.31, "least_unscreened_plasma_energy_over_polarisations_eV": 3.11, "polarisation_of_plasmon_and_onset": "none, as they are those of the mean ε", "lowest_plasmon_eV": 9.69, "interband_onset_eV": null, "reflectance_percent": {"450 nm": 62, "550 nm": 62, "633 nm": 58, "650 nm": 57}, "permittivity_at_633_nm": {"ε1": 28, "ε2": 33}, "interband_ε2": {"0.5 eV": 10, "0.75 eV": 4.2, "1 eV": 4.4, "1.25 eV": 11, "1.5 eV": 16, "2 eV": 35, "3 eV": 18, "5 eV": 9.7}, "colour_CIELAB": {"L*": 82, "a*": -3, "b*": 0, "C*": 3}, "sunlight_absorbed_by_an_opaque_piece_percent": 47, "daylight_through_a_10_nm_film_percent": 10, "width_of_hyperbolic_range_eV": 0.0, "absorption_of_a_small_sphere_in_water_um2_per_um3": {"400 to 700 nm": 8.5, "700 to 1350 nm": 1.7}, "mean_interband_ε2_from_800_to_2500_nm": 8.4}, "ground_state": {"method": "r²SCAN", "program": "dft", "energy_above_hull_meV_per_atom": 7, "magnetic_order": "none"}, "notes_on_the_results": {"notes": ["The free electrons' plasma energy is 3.31 eV (3.4 across c and 3.1 along c). The mean ε₁ first rises through zero at 0.67 eV, but with an ε₂ of 9.3 that is too damped to count as a plasmon. The lowest zero that is sharp, or has little loss, is the plasmon at 9.69 eV.", "Up to 8 eV, the mean ε₂ of the transitions between bands has a local peak of 41 at 2.2 eV. It is already over 1 at 0.3 eV, the lowest energy that is looked at, so no onset is given. A clear window, in which it stays under 1 just above the plasmon, is looked for only where the plasmon lies under 5 eV.", "Between 0.5 and 5 eV, a small sphere of it in water absorbs with its most prominent peak at 0.63 eV, where its cross-section for each volume is 6.0 μm² per μm³ and ε is −0.76 + 8.3i for the polarisation that absorbs most. By 5 eV that cross-section has risen further, to 54. The sphere's plasmon needs ε₁ near −3.5 and a small ε₂.", "From 3.55 eV to 3.74 eV, ε₁ is negative for one polarisation and positive for another, and that is the widest of several such stretches. But to count as hyperbolic it has to be larger in size than ε₂ in both, and no such range is 0.05 eV wide. Within that stretch it comes nearest at 3.67 eV, where ε is −1.9 + 18i across c and 2.2 + 22i along c."]}, "run_times": {"this_property": ["r²SCAN single point with independent-particle optics (12 atoms, 288 k-points, 227 bands, k·p interpolation between the k-points): 3.4 min on 4 vCPUs (AMD EPYC)."]}}